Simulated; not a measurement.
{"formula": "NaIn2TiBr6", "space_group": "P-1", "property": "relaxed structure and formation energy", "method": {"name": "r²SCAN+U+rVV10 (U = 1.4 eV on Ti)", "program": "dft", "known_error": "On oxides and halides with a U in our tests, it missed measured formation enthalpies by 0.03 eV per atom and volumes by 2% on average. Its competing phases and elements may have used any of our builds. Put on one zero, their energies agreed within 0.13 meV per atom in nine of ten, but about one magnetic run in fifty ended in another state."}, "notes": ["A learned potential took the relaxation's first steps, and DFT finished it. No distortion of lower symmetry was looked for, except any that an order of spins or orbitals brings, so the crystal may be unstable against one.", "The hull is built from a list of measured and predicted phases of these elements, in the same method. Most of those were relaxed by a learned potential and then loosely by DFT, which in a few left the potential's cell as it was.", "The energies of the metals with a U, and of O₂, F₂ and Cl₂, each have a shift that is fitted to measured formation enthalpies.", "A label such as Br1 counts that element's sites, in the structure's order.", "The formation energy is relative to bcc Na, fcc In, Ti's fitted energy and solid Br₂.", "Our list of phases has no other structure of this formula, so none was compared.", "Its gap is called direct or indirect in the zone of the magnetic cell, which is twice as large as the crystal's primitive cell and folds its bands.", "In our tests on five chlorides and bromides, the gap in r²SCAN with a U was up to 1.5 eV too narrow.", "r²SCAN+U+rVV10 can choose the wrong magnetic order, or give one to a crystal that really has none.", "A U can give moments to a compound with one d electron that really has none, as it does the metal SrVO₃, and VO₂, whose ions really pair.", "With a U, an order of the d orbitals can distort a crystal far more than it really does."], "caution": "Some of these results are doubtful; see the notes after them.", "values": {"formation_energy_eV_per_atom": -1.206, "energy_above_hull_meV_per_atom": 23, "band_gap_eV": 1.47, "gap_is_direct": false, "least_direct_gap_eV": 1.61, "density_g_per_cm3": 4.29, "volume_Å3_per_atom": 30.17, "magnetic_order": "antiferromagnetic", "kind_of_order_is_decided_in_this_method": true, "net_moment_μB_per_formula_unit": 0.0, "dimensions_of_bonding": 3, "is_polar": false, "nearest_neighbours_Å": {"Ti–Br": 2.54, "Na–Br": 2.84, "In–Br": 3.23}, "neighbours": {"Na": "6 Br (2 at 2.84, 2 at 2.87 and 2 at 2.91 Å) [NaBr₆ octahedron, angles 83 to 97°]", "In": "6 Br at 3.23 to 3.66 Å [2 more Br at 4.02 to 4.09 Å]", "Ti": "6 Br (2 at 2.54 and 4 at 2.62 Å) [TiBr₆ octahedron]", "Br1": "1 Ti at 2.62 Å, 1 Na at 2.87 Å and 2 In at 3.24 and 3.33 Å", "Br2": "1 Ti at 2.54 Å, 1 Na at 2.84 Å and 2 In at 3.43 and 3.66 Å", "Br3": "1 Ti at 2.62 Å, 1 Na at 2.91 Å and 2 In at 3.23 and 3.29 Å"}, "lowest_mixture_of_other_formulas": [{"formula": "InBr", "space_group": "Cmcm", "share_of_atoms": 0.4, "formation_energy_eV_per_atom": -0.741, "structure_is_from": "the Materials Project"}, {"formula": "TiBr3", "space_group": "P-1", "share_of_atoms": 0.4, "formation_energy_eV_per_atom": -1.432, "structure_is_from": "the Materials Project"}, {"formula": "NaBr", "space_group": "Fm-3m", "share_of_atoms": 0.2, "formation_energy_eV_per_atom": -1.8, "structure_is_from": "the Materials Project"}], "energy_above_that_mixture_meV_per_atom": 23}, "structure": {"cell": {"a": 7.372, "b": 7.431, "c": 7.481, "alpha": 91.58, "beta": 116.88, "gamma": 119.38}, "sites": [["Na", "1a", 0, 0, 0], ["In", "2i", 0.4796, 0.2514, 0.7197], ["Ti", "1g", 0, 0.5, 0.5], ["Br", "2i", 0.0194, 0.8061, 0.3289], ["Br", "2i", 0.0658, 0.7118, 0.8198], ["Br", "2i", 0.4775, 0.6911, 0.6892]], "relaxed_in": "r²SCAN+U+rVV10 (U = 1.4 eV on Ti)", "before_relaxation": {"source": "a calculated one from the Alexandria database", "space_group": "R3", "cell": {"a": 7.721, "c": 18.896}, "sites": [["Na", "3a", 0, 0, 0], ["In", "3a", 0, 0, 0.2173], ["In", "3a", 0, 0, 0.7227], ["Ti", "3a", 0, 0, 0.5053], ["Br", "9b", 0.0341, 0.5989, 0.2547], ["Br", "9b", 0.1024, 0.3555, 0.0959]]}}, "notes_on_the_results": {"notes": ["The crystal's relaxation began in space group R3 with 10 atoms in the primitive cell, and didn't keep that symmetry.", "Through its 6 Br, Na shares edges with 4 In, and corners with 4 In and 6 Ti. Through its 6 Br, In shares edges with 2 Na, 3 In and 2 Ti, and corners with 2 Na and 2 Ti. Through its 6 Br, Ti shares edges with 4 In, and corners with 6 Na and 4 In.", "The spins lie 7.4 Å or more apart and hardly couple, so they would be paramagnetic at all but the lowest temperatures.", "Occupations of the d shells' natural orbitals, out of 1 for each spin, with U = 1.4 eV on Ti: Ti, majority 0.99, 0.30, 0.22, 0.12, 0.11 and minority 0.25, 0.21, 0.09 × 2, 0.06.", "The electrons with a U may settle in several states, and this is the lowest that a search found in this cell. The orbitals with a U have less symmetry than the starting structure, and the atoms were free to follow."]}, "run_times": {"relaxation_and_ground_state": ["The learned potential PET-MAD, first guess at the structure, which DFT may not use (10 atoms): 14 s on 4 vCPUs (AMD EPYC).", "r²SCAN+U+rVV10 single point, 9 runs (10 atoms): from 12 s (3×3×3 k-mesh, light settings) to 53 s (3×3×3 k-mesh, spin-polarised) on 4 vCPUs (Intel Xeon), summing to 4.3 min.", "r²SCAN+U+rVV10 single point, 9 runs (20 atoms, 12 k-points, spin-polarised, light settings): 7 to 23 s each on 16 vCPUs, summing to 2.6 min.", "r²SCAN+U+rVV10 search for the lowest filling of the orbitals, 3 runs (spin-polarised, light settings): from 3.6 min (10 atoms, 12 k-points) to 7.2 min (10 atoms, 2×2×2 k-mesh) on 4 vCPUs (Intel Xeon), summing to 17 min.", "r²SCAN+U+rVV10 relaxation, 5 runs (spin-polarised): from 20 s (10 atoms, 144 k-points, 2 steps) to 77 s (10 atoms, 3×3×3 k-mesh, 15 steps) on 16 vCPUs, summing to 4.0 min.", "r²SCAN+U+rVV10 single point with band energies, 3 runs (20 atoms, 72 k-points, spin-polarised): from 38 s (bands at 38 k-points) to 96 s (bands at 89 k-points) on 16 vCPUs (Intel Xeon), summing to 3.2 min.", "Together these used 4.0 vCPU-hours."]}}